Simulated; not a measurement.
{"formula": "BaMn(SO4)2", "space_group": "R-3", "property": "phonon spectrum", "method": {"name": "harmonic phonons by finite displacements in r²SCAN+U", "program": "The DFT code for the forces and phonopy 4.13 for the interpolation, with our own scripts for the force constants and sums", "known_error": "In our tests of r²SCAN on magnetic insulators, mostly with a U, the highest optical frequency at Γ, without any longitudinal shift, was typically 1% from the measured one and at worst 35% (17 crystals), and the entropy, which lacks the spins' part, up to 22% too low (4)."}, "notes": ["The force constants are from frozen waves at 4 distinct wavevectors, on a superlattice that is at least 9 Å across.", "The LO–TO splitting is from Born charges and ε∞ found by perturbation theory with PBEsol+U, on the crystal as relaxed in PBEsol+U, with a U of 3.9 eV on Mn, so the longitudinal modes and the highest frequency are less sure than the rest.", "The optical frequencies at Γ are without the shift of the longitudinal modes.", "On a superlattice under 10 Å across the displacements may be off by 5% or more, since it has few of the long waves on which they rest.", "The sums over the modes are given whether or not the crystal survives to each temperature, and leave out anharmonicity, thermal expansion and the spins' part.", "An instability between the calculated wavevectors could be missed, as could a weak one to a uniform strain.", "The Debye temperature is that of a Debye spectrum with the same mean frequency, and can lie far from the usual one, which rests on the sound waves.", "The dispersion's lines are in the reciprocal axes of the conventional cell, and run from Γ up to the wave that doubles the primitive cell. A point with * is interpolated, which is least sure for the lowest branches, and can make a real mode imaginary. At ζ = 0 the longitudinal modes have their shift for that direction. On a superlattice under 10 Å across, a low mode with * can be off by half or more, as one was in our test of HfVGe.", "Wavevectors q are in the reciprocal axes of the conventional cell.", "The remaining notes are on the crystal's structure and ground state.", "In our tests on oxides of divalent Mn or Ni, the gap in r²SCAN with a U was mostly too narrow, by up to 1.8 eV.", "r²SCAN+U can choose the wrong magnetic order, or give one to a crystal that really has none."], "caution": "The crystal's structure or ground state is in some doubt; see the notes after the results.", "values": {"has_imaginary_modes": false, "highest_frequency_cm-1": 1197, "optical_frequencies_at_gamma_cm-1": [91, 91, 109, 126, 126, 128, 128, 167, 172, 196, 196, 201, 201, 262, 271, 446, 446, 460, 460, 587, 602, 623, 623, 624, 624, 988, 990, 1083, 1101, 1101, 1101, 1101, 1161], "highest_longitudinal_frequency_at_gamma_cm-1": 1190, "frequencies_at_zone_boundary_cm-1": {"q = (0, 0, 3/2)": [59, 59, 68, 68, 84, 92, 127, 127, 151, 151, 156, 156, 177, 181, 218, 218, 262, 309, 452, 452, 456, 456, 603, 606, 620, 620, 626, 626, 988, 989, 1101, 1101, 1102, 1102, 1161, 1167], "q = (0, 1/2, 1)": [61, 73, 83, 107, 108, 111, 136, 136, 143, 151, 156, 170, 179, 191, 212, 221, 226, 260, 450, 450, 461, 463, 590, 593, 623, 627, 628, 635, 986, 987, 1087, 1099, 1109, 1123, 1143, 1197], "q = (1/2, 0, 1/2)": [69, 76, 98, 103, 117, 124, 128, 140, 140, 154, 160, 167, 181, 183, 208, 210, 226, 262, 451, 453, 458, 459, 591, 593, 624, 626, 626, 638, 986, 987, 1097, 1100, 1107, 1124, 1146, 1188]}, "dispersion_cm-1": {"(ζ, 0, 0)": {"ζ = 0": [0, 0, 0, 91, 99, 109, 126, 128, 128, 132, 167, 172, 196, 196, 201, 262, 269, 271, 446, 447, 460, 460, 587, 602, 623, 624, 624, 638, 988, 990, 1083, 1101, 1101, 1101, 1161, 1190], "ζ = 3/4*": [49, 57, 78, 99, 110, 117, 124, 137, 141, 151, 159, 172, 178, 184, 215, 226, 250, 260, 450, 454, 456, 461, 585, 598, 623, 624, 627, 641, 986, 989, 1093, 1101, 1114, 1121, 1140, 1183], "ζ = 3/2": [61, 73, 83, 107, 108, 111, 136, 136, 143, 151, 156, 170, 179, 191, 212, 221, 226, 260, 450, 450, 461, 463, 590, 593, 623, 627, 628, 635, 986, 987, 1087, 1099, 1109, 1123, 1143, 1197]}, "(ζ, ζ, 0)": {"ζ = 0": [0, 0, 0, 91, 99, 109, 126, 128, 128, 132, 167, 172, 196, 196, 201, 262, 269, 271, 446, 447, 460, 460, 587, 602, 623, 624, 624, 638, 988, 990, 1083, 1101, 1101, 1101, 1161, 1190], "ζ = 1/3*": [66, 88, 88, 110, 117, 121, 127, 133, 147, 151, 155, 166, 173, 191, 204, 220, 241, 243, 450, 453, 459, 460, 592, 592, 623, 626, 627, 636, 987, 987, 1091, 1093, 1126, 1132, 1137, 1183], "ζ = 1/2": [61, 73, 83, 107, 108, 111, 136, 136, 143, 151, 156, 170, 179, 191, 212, 221, 226, 260, 450, 450, 461, 463, 590, 593, 623, 627, 628, 635, 986, 987, 1087, 1099, 1109, 1123, 1143, 1197]}, "(0, 0, ζ)": {"ζ = 0": [0, 0, 0, 91, 91, 126, 126, 128, 128, 139, 172, 177, 196, 196, 201, 201, 262, 309, 446, 446, 460, 460, 602, 604, 623, 623, 624, 624, 988, 990, 1101, 1101, 1101, 1101, 1161, 1161], "ζ = 3/4*": [34, 34, 44, 84, 84, 123, 126, 126, 136, 136, 175, 176, 176, 180, 213, 213, 262, 309, 449, 449, 459, 459, 603, 605, 621, 621, 625, 625, 988, 990, 1101, 1101, 1102, 1102, 1161, 1164], "ζ = 3/2": [59, 59, 68, 68, 84, 92, 127, 127, 151, 151, 156, 156, 177, 181, 218, 218, 262, 309, 452, 452, 456, 456, 603, 606, 620, 620, 626, 626, 988, 989, 1101, 1101, 1102, 1102, 1161, 1167]}}, "density_of_states": {"bin_width_cm-1": 100, "percent_of_modes": [10, 29, 11, 0, 11, 5, 11, 0, 0, 6, 3, 13]}, "mean_frequency_cm-1": 471, "mean_frequency_by_element_cm-1": {"Ba": 89, "Mn": 179, "S": 684, "O": 502}, "debye_temperature_of_the_mean_frequency_K": 904, "widest_gap_cm-1": 344, "branch_groups": [{"branches": 18, "range_cm-1": [0, 309], "kinetic_energy_percent": {"O": 56, "Ba": 17, "Mn": 16, "S": 11}}, {"branches": 4, "range_cm-1": [446, 463], "kinetic_energy_percent": {"O": 99}}, {"branches": 2, "range_cm-1": [584, 606], "kinetic_energy_percent": {"O": 79, "S": 21}}, {"branches": 4, "range_cm-1": [619, 641], "kinetic_energy_percent": {"O": 78, "S": 22}}, {"branches": 2, "range_cm-1": [985, 990], "kinetic_energy_percent": {"O": 100}}, {"branches": 6, "range_cm-1": [1081, 1197], "kinetic_energy_percent": {"O": 55, "S": 44}}], "zero_point_energy_meV_per_atom": 87.6, "vibrational_free_energy_meV_per_atom": {"50 K": 87, "100 K": 85, "200 K": 75, "298 K": 57, "600 K": -27, "1000 K": -191}, "vibrational_entropy_J_per_K_mol_atoms": {"50 K": 1.8, "100 K": 6.2, "200 K": 13.9, "298 K": 19.9, "600 K": 33.4, "1000 K": 44.9}, "isochoric_heat_capacity_J_per_K_mol_atoms": {"50 K": 4.0, "100 K": 8.7, "200 K": 13.6, "298 K": 16.7, "600 K": 21.5, "1000 K": 23.5}, "isochoric_specific_heat_at_298_K_J_per_g_K": 0.52, "mean_on_site_force_constant_N_per_m": {"Ba": 78, "Mn": 126, "S": 1236, "O": 356}, "rms_displacement_along_one_axis_at_298_K_Å": {"Ba": 0.098, "Mn": 0.092, "S": 0.083, "O": 0.109}, "rms_displacement_along_one_axis_at_0_K_Å": {"Ba": 0.039, "Mn": 0.046, "S": 0.043, "O": 0.063}, "rms_displacement_by_axis_at_298_K_Å": {"Ba": {"c": 0.107, "perpendicular to c": 0.093}, "Mn": {"c": 0.094, "perpendicular to c": 0.092}, "S": {"c": 0.09, "perpendicular to c": 0.079}, "O": {"c": 0.117, "perpendicular to c": 0.105}}}, "structure": {"cell": {"a": 4.956, "c": 22.233}, "sites": [["Ba", "3a", 0, 0, 0], ["Mn", "3b", 0, 0, 0.5], ["S", "6c", 0, 0, 0.246], ["O", "6c", 0, 0, 0.3129], ["O", "18f", 0.0087, 0.2884, 0.2255]], "relaxed_in": "r²SCAN+U (U = 1.7 eV on Mn)", "starting_structure": "a calculated one from the Alexandria database"}, "ground_state": {"method": "r²SCAN+U", "program": "dft", "energy_above_hull_meV_per_atom": 9, "magnetic_order": "ferromagnetic", "kind_of_order_is_decided_in_this_method": false}, "notes_on_the_results": {"notes": ["The zone's boundary is listed only where a wave doubles the cell. The softest mode there has 76% of its kinetic energy on Ba and 17% on O, and moves the atoms mostly perpendicular to c. Ba moves furthest.", "The forces are those of its calculated ferromagnetic order at 0 K.", "The remaining notes are on the crystal's structure and ground state.", "The magnetic order is undecided, since the lowest states are too close to rank with confidence.", "The gap depends on the order: in r²SCAN+U and on the same k-points, another state, with opposed spins and no net moment, has a gap that is 0.26 eV wider."]}, "run_times": {"this_property": ["r²SCAN+U single point (12 atoms, 128 k-points, spin-polarised): 18 s on 4 vCPUs (AMD EPYC).", "r²SCAN+U single point, 59 runs (spin-polarised): from 9 s (12 atoms, 128 k-points) to 28 s (24 atoms, 64 k-points) on 16 vCPUs (AMD EPYC), summing to 20 min.", "PBEsol+U single point, 2 runs (12 atoms, spin-polarised): 8 s (64 k-points) and 19 s (256 k-points) on 4 vCPUs (AMD EPYC).", "PBEsol+U relaxation (12 atoms, 64 k-points, spin-polarised, 6 steps): 17 s on 4 vCPUs (AMD EPYC).", "PBEsol+U single point with band energies (12 atoms, 256 k-points, bands at 68 k-points, spin-polarised): 12 s on 16 vCPUs (AMD EPYC).", "PBEsol+U single point with band energies (12 atoms, 256 k-points, bands at 22 k-points, spin-polarised): 23 s on 4 vCPUs (AMD EPYC).", "PBEsol+U DFPT permittivity and Born charges with their ground state (12 atoms, 64 k-points, further k-points of its own for the field's response, spin-polarised): 15 s on 16 vCPUs (AMD EPYC).", "phonopy, phonon spectrum and thermal properties from given force constants (12 atoms): 6 s on 4 vCPUs (AMD EPYC).", "phonopy, phonon density of states from given force constants (12 atoms): 4 s on 4 vCPUs (AMD EPYC).", "phonopy, phonon dispersion from given force constants (12 atoms): 2 s on 4 vCPUs (AMD EPYC).", "Together these used 5.5 vCPU-hours."]}}